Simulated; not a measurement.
{"formula": "PbTi3O7", "space_group": "P2_1/m", "property": "surface energy and band edges", "of": {"face": "(0 0 1)", "termination": "O, with O at 0.19 Å and Ti at 0.49 Å beneath it as cut"}, "method": {"name": "r²SCAN on a slab, with HSE06 for the band edges that are marked so", "program": "dft", "known_error": "In our tests on ten faces, ionisation energies were on average 0.4 eV off in HSE06 and 0.8 in r²SCAN, and up to 1.1 and 1.7 too low (MgO), and seven faces' affinities 0.3 and 0.4 eV off on average, and up to 0.9 and 1.2; the surface energy is untested."}, "notes": ["The cut breaks 8.0 Pb–O (2.34 Å) and 8.0 Ti–O (2.02 Å) bonds per nm², for the two new faces together.", "The slab is bare and stoichiometric. A learned potential (PET-OMat) chose its cut and starting positions, from which r²SCAN relaxed it, with its middle held. A reconstruction may have been missed.", "The values leave out spin–orbit coupling.", "The remaining notes are on the crystal's structure and ground state.", "The gap in r²SCAN is typically 20 to 30% too narrow, by our tests."], "caution": "Some of these results are doubtful; see the notes after them.", "structure": {"cell": {"a": 6.607, "b": 3.805, "c": 10.757, "beta": 98.2}, "sites": [["Pb", "2e", 0.0042, 0.25, 0.1503], ["Ti", "2e", 0.2538, 0.25, 0.6553], ["Ti", "2e", 0.5517, 0.25, 0.8986], ["Ti", "2e", 0.6942, 0.25, 0.5653], ["O", "2e", 0.2504, 0.25, 0.8237], ["O", "2e", 0.3556, 0.25, 0.4787], ["O", "2e", 0.4741, 0.25, 0.0732], ["O", "2e", 0.566, 0.25, 0.7143], ["O", "2e", 0.7443, 0.25, 0.383], ["O", "2e", 0.8324, 0.25, 0.9443], ["O", "2e", 0.9553, 0.25, 0.629]], "relaxed_in": "r²SCAN", "starting_structure": "a calculated one from the Materials Project", "slab": {"atoms": 88, "thickness_A": 21.3, "surface_cell": {"a": 6.61, "b": 7.61, "gamma": 90.0}}}, "values": {"surface_energy_J_per_m2": 0.91, "ionisation_energy_eV": 5.32, "electron_affinity_eV": 2.96, "ionisation_energy_hse06_eV": 5.76, "electron_affinity_hse06_eV": 2.44, "gap_at_face_eV": 2.36, "tensile_surface_stress_averaged_over_directions_N_per_m": 3.5, "outer_atoms_move_out_from_slab_middle_A": {"O": -0.23}}, "ground_state": {"method": "r²SCAN", "program": "dft", "energy_above_hull_meV_per_atom": 0, "magnetic_order": "none"}, "notes_on_the_results": {"notes": ["Relaxing doubles the face's cell.", "It moves Pb atoms by up to 1.2 Å, so the values are of a face that has rearranged, and may no longer end as it was cut."]}, "run_times": {"this_property": ["The learned potential PET-OMat, first guess at the structure, which DFT may not use (22 atoms): 12 s on 4 vCPUs (AMD EPYC).", "The learned potential PET-OMat, screening and relaxations of candidate slabs, 4 runs: from 69 s (at most 128 atoms, 1 face) to 6.1 min (at most 128 atoms, 14 faces) on 16 vCPUs, summing to 14 min.", "r²SCAN relaxation in a fixed cell, 6 runs (cell with vacuum): from 55 s (44 atoms, 9 k-points, 5 steps) to 10 min (88 atoms, 9 k-points, 9 steps) on 16 vCPUs, summing to 30 min.", "r²SCAN single point, 9 runs: from 11 s (44 atoms, 24 k-points) to 4.6 min (132 atoms, 6 k-points, cell with vacuum) on 16 vCPUs, summing to 9.2 min.", "r²SCAN single point, 3 runs: from 11 s (22 atoms, 60 k-points) to 29 s (44 atoms, 4 k-points, cell with vacuum) on 4 vCPUs (AMD EPYC), summing to 63 s.", "r²SCAN single point with band energies, 3 runs (cell with vacuum): from 1.8 min (66 atoms, 12 k-points, bands at 21 k-points) to 8.9 min (132 atoms, 6 k-points, bands at 17 k-points) on 16 vCPUs, summing to 13 min.", "r²SCAN single point with band energies, 2 runs (22 atoms, bands at 1 k-point): 8 s (30 k-points) and 9 s (36 k-points) on 4 vCPUs (AMD EPYC).", "HSE06 single point with band energies (22 atoms, 36 k-points, bands at 5 k-points): 1.8 min on 16 vCPUs (AMD EPYC).", "HSE06 single point, 2 runs (44 atoms, 4 k-points, cell with vacuum): 4.7 to 8.5 min each on 16 vCPUs (AMD EPYC).", "HSE06 single point (88 atoms, 4 k-points, cell with vacuum): 94 min on 32 vCPUs (AMD EPYC).", "Together these used 72 vCPU-hours.", "These runs were for 3 cuts of its faces together."]}}